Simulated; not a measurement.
{"formula": "Ba3Sb2O", "space_group": "Pbam", "property": "dielectric response", "method": {"name": "r²SCAN perturbation theory for the field, and r²SCAN+rVV10 finite displacements for the vibrations, at 0 K", "program": "dft", "known_error": "In our tests against measurements, in r²SCAN, electronic permittivities of main-group and closed-shell compounds were typically 4% too high (65 crystals), and static ones under 20 were 4% off (85, mostly measured at room temperature)."}, "notes": ["In our tests on crystals that have gaps under 1.5 eV and no Pb or Bi, the electronic permittivity was up to 40% off.", "The indices and the reflectance, at normal incidence, hold well below the gap and above the vibrations, and the polarisability is by Clausius and Mossotti's relation. A single permittivity is a mean over directions, and the single index and the reflectance follow from the mean electronic permittivity. The principal indices are listed lowest first, and the birefringence is their spread.", "Tensors have x along a and y in the plane of a and b, and a Born tensor is that of the atom at its site's listed position, with a row for each direction of the field. An element's sites are numbered in the structure's order.", "The listed frequencies are harmonic, at Γ and transverse, with each degenerate set given once. Stability away from Γ wasn't calculated.", "The values leave out spin–orbit coupling.", "The remaining notes are on the crystal's structure and ground state.", "Without spin–orbit coupling, a narrow gap in r²SCAN+rVV10 of a compound of Sb, Te, Hg or Tl can be too wide as well as too narrow."], "caution": "Some of these results are doubtful; see the notes after them.", "structure": {"cell": {"a": 12.45, "b": 12.689, "c": 5.087}, "sites": [["Ba", "4g", 0.0289, 0.1734, 0], ["Ba", "4g", 0.1812, 0.5157, 0], ["Ba", "4h", 0.2445, 0.7391, 0.5], ["Sb", "4h", 0.0121, 0.3879, 0.5], ["Sb", "4h", 0.1121, 0.9785, 0.5], ["O", "4g", 0.2299, 0.1942, 0]], "relaxed_in": "r²SCAN+rVV10", "starting_structure": "a measured one from the Crystallography Open Database"}, "values": {"static_permittivity": 16.1, "electronic_permittivity": 7.89, "ionic_permittivity": 8.17, "refractive_index": 2.81, "principal_refractive_indices": [2.629, 2.874, 2.917], "birefringence": 0.288, "reflectance_below_the_gap": 0.226, "electronic_polarisability_Å3_per_formula_unit": 33.4, "static_permittivity_tensor": [[17.2, 0, 0], [0, 15.8, 0], [0, 0, 15.2]], "electronic_permittivity_tensor": [[8.51, 0, 0], [0, 8.26, 0], [0, 0, 6.91]], "born_charges_e": [{"site": "Ba1", "mean": 2.52, "tensor": [[2.26, 0.19, 0], [-0.03, 2.8, 0], [0, 0, 2.49]]}, {"site": "Ba2", "mean": 2.5, "tensor": [[3.19, 0.41, 0], [0.29, 1.84, 0], [0, 0, 2.49]]}, {"site": "Ba3", "mean": 2.7, "tensor": [[2.61, -0.4, 0], [0.26, 2.83, 0], [0, 0, 2.65]]}, {"site": "Sb1", "mean": -2.36, "tensor": [[-2.66, -0.08, 0], [0.06, -2.22, 0], [0, 0, -2.2]]}, {"site": "Sb2", "mean": -2.31, "tensor": [[-2.15, -0.09, 0], [-0.19, -2.48, 0], [0, 0, -2.3]]}, {"site": "O", "mean": -3.05, "tensor": [[-3.25, 0.11, 0], [0.18, -2.76, 0], [0, 0, -3.14]]}], "infrared_active_frequencies_cm-1": [36, 42, 53, 54, 63, 68, 69, 74, 76, 80, 87, 88, 90, 91, 93, 99, 105, 107, 108, 112, 122, 130, 222, 256, 259, 278, 283], "permittivity_that_each_adds": [0.05, 0.03, 0.1, 0.1, 0.04, 0.0, 0.0, 0.09, 0.99, 0.97, 0.02, 0.65, 0.55, 0.02, 0.24, 0.17, 0.09, 0.58, 0.32, 0.29, 0.11, 0.12, 1.13, 0.87, 0.59, 0.04, 0.01], "other_optical_frequencies_cm-1": [39, 42, 42, 50, 52, 53, 56, 60, 63, 64, 66, 69, 70, 70, 77, 77, 79, 83, 84, 86, 89, 93, 95, 96, 98, 101, 105, 105, 115, 122, 124, 171, 172, 178, 179, 221, 222, 222, 260, 265, 304, 311], "highest_polar_longitudinal_frequency_cm-1": 296}, "ground_state": {"method": "r²SCAN+rVV10", "program": "dft", "energy_above_hull_meV_per_atom": 0, "magnetic_order": "none"}, "notes_on_the_results": {"notes": ["The least direct gap is only 0.75 eV in r²SCAN+rVV10, whose gaps are usually too narrow, so the electronic permittivity and the figures that grow with it may be too large. In our tests r²SCAN's ε∞ was 7% above measurement in GaAs, but 29% in Cu₂O, whose band edge has d states.", "Of the 8.17 that the ions add to the mean permittivity, 1.13 comes from the vibration at 222 cm⁻¹ (kinetic energy 96% O), 0.99 from that at 77 cm⁻¹ (57% Ba and 41% Sb) and 0.97 from that at 80 cm⁻¹ (51% Ba and 49% Sb). The lowest vibration that adds 0.1 or more is at 54 cm⁻¹ (55% Ba and 45% Sb), and adds 0.10. The polar vibrations' mean frequency, weighted by what each adds and taken over inverse squares, is 101 cm⁻¹. That leaves out those under 53 cm⁻¹, which together add only 0.08.", "The lowest optical vibration's kinetic energy is 62% Ba and 33% Sb, and the highest one's 92% O.", "The structure's symmetry forbids piezoelectricity."]}, "run_times": {"this_property": ["r²SCAN+rVV10 finite-difference Γ-point phonons with their ground state (24 atoms, 72 k-points): 8.4 min on 16 vCPUs (AMD EPYC).", "r²SCAN DFPT permittivity and Born charges with their ground state (24 atoms, 72 k-points, further k-points of its own for the field's response): 3.9 min on 16 vCPUs (AMD EPYC).", "Together these used 3.3 vCPU-hours."]}}